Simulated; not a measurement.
{"formula": "Ca2CuAu4Ge3", "space_group": "P-4m2", "property": "Bader charges", "method": {"name": "r²SCAN, with Bader's analysis of the density", "program": "our DFT code", "known_error": "In our tests on over 100 crystals, our DFT code's and VASP's mean charges of an element differed by 0.01 e in the median, and by about 0.3 e at most, in perchlorates, where our DFT code's match a calculation with all the electrons."}, "notes": ["Sites are numbered by element in the order of the structure's list, and are given only where an element's atoms differ by 0.05 e or more.", "A Bader charge is not an oxidation state: in a salt it's usually smaller, and in an alloy it also counts how the atoms share the space.", "Our own script averages the atoms' charges, and gives any maximum of the density on a bond between two like atoms of a non-metal or metalloid to those atoms.", "Electrons between the atoms, as in an electride, count as an atom's unless the density has a maximum there.", "The values leave out spin–orbit coupling."], "structure": {"cell": {"a": 4.386, "c": 10.418}, "sites": [["Ca", "2g", 0, 0.5, 0.2488], ["Cu", "1a", 0, 0, 0], ["Au", "1c", 0.5, 0.5, 0.5], ["Au", "1d", 0, 0, 0.5], ["Au", "2g", 0, 0.5, 0.8742], ["Ge", "1b", 0.5, 0.5, 0], ["Ge", "2g", 0, 0.5, 0.6366]], "relaxed_in": "r²SCAN", "starting_structure": "a calculated one from the Alexandria database"}, "values": {"mean_charges_e": {"Ca": 1.47, "Cu": 0.13, "Au": -0.87, "Ge": 0.13}, "charges_of_unlike_sites_e": {"Au1": -0.69, "Au2": -0.7, "Au3": -1.04}, "mean_basin_volumes_Å3": {"Ca": 14.4, "Cu": 14.9, "Au": 25.2, "Ge": 18.6}}, "ground_state": {"method": "r²SCAN", "program": "our DFT code", "energy_above_hull_meV_per_atom": 54, "magnetic_order": "none"}, "run_times": {"this_property": ["Our DFT code, r²SCAN single point with Bader charges (10 atoms, 432 k-points): 45 s on 4 vCPUs (AMD EPYC)."]}}